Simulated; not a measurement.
{"formula": "K3LiCe3S8", "space_group": "R-3m", "property": "band gap", "method": {"name": "HSE06, without phonons or spin–orbit coupling, but for the values that name the coupling", "program": "dft", "known_error": "In our three tests on gaps that end in an empty f level, HSE06 without spin–orbit coupling lay 0 to 1.1 eV above the measured optical gap."}, "notes": ["The change that spin–orbit coupling makes to the gap is from HSE06 made self-consistent with it.", "Coordinates of k are in the reciprocal axes of the conventional cell.", "The remaining notes are on the crystal's structure and ground state.", "r²SCAN leaves the 4f electron of trivalent Ce at the Fermi level, which can make an insulator a metal. A partly filled 4f shell has several states in r²SCAN, and a calculation can end in one that is up to 0.1 eV per atom above the lowest."], "caution": "The crystal's structure or ground state is in some doubt; see the notes after the results.", "values": {"band_gap_eV": 1.91, "gap_type": "indirect", "valence_top_at": "zone-boundary point k = (0, 0.5, 1)", "conduction_bottom_at": "zone-boundary point k = (0, 0, 1.5)", "least_direct_gap_eV": 1.98, "least_direct_gap_at": "zone-boundary point k = (0, 0.5, 1)", "band_gap_with_spin_orbit_eV": 1.8, "least_direct_gap_with_spin_orbit_eV": 1.85}, "structure": {"cell": {"a": 8.101, "c": 21.698}, "sites": [["K", "9d", 0.5, 0, 0.5], ["Li", "3a", 0, 0, 0], ["Ce", "9e", 0.5, 0, 0], ["S", "6c", 0, 0, 0.2635], ["S", "18h", 0.1616, 0.8384, 0.6016]], "relaxed_in": "r²SCAN+rVV10", "starting_structure": "a calculated one from the Alexandria database"}, "ground_state": {"method": "r²SCAN+rVV10", "program": "dft", "energy_above_hull_meV_per_atom": 83, "band_gap_eV": 1.04, "magnetic_order": "none"}, "notes_on_the_results": {"notes": ["The remaining notes are on the crystal's structure and ground state.", "Its Ce comes out tetravalent, with no moment, which is doubtful in a compound without N, O, F or Cl: in our tests Ce was trivalent in all 30 such compounds that had a gap and a measured structure, though most of their formulas ask for that. So the real crystal, if it exists, may have moments on Ce, and then a narrower gap or none, whatever the method's usual error."]}, "run_times": {"this_property": ["HSE06 single point with band energies, 2 runs (15 atoms, bands at 2 k-points): 61 s (16 k-points) and 2.5 min (50 k-points) on 16 vCPUs (Intel Xeon).", "r²SCAN+SOC single point with band energies (15 atoms, 16 k-points, with a search for the band edges over many further k-points): 12 s on 16 vCPUs (Intel Xeon).", "HSE06+SOC single point with band energies (15 atoms, 16 k-points, bands at 1 k-point): 3.1 min on 32 vCPUs (Intel Xeon).", "r²SCAN single point, 2 runs (15 atoms): 20 s (3×3×3 k-mesh) and 31 s (100 k-points) on 4 vCPUs (Intel Xeon).", "r²SCAN single point with band energies (15 atoms, 3×3×3 k-mesh, bands at 36 k-points): 14 s on 16 vCPUs (Intel Xeon).", "r²SCAN single point with band energies, 2 runs (15 atoms, 3×3×3 k-mesh): 20 s (bands at 27 k-points) and 21 s (bands at 22 k-points) on 4 vCPUs (Intel Xeon).", "Together these used 2.8 vCPU-hours."]}}